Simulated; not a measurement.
{"formula": "CdZnO2", "space_group": "P-4m2", "property": "dielectric response", "method": {"name": "r²SCAN perturbation theory, at 0 K", "program": "dft", "known_error": "In our tests against measurements, in r²SCAN, electronic permittivities of main-group and closed-shell compounds were typically 4% too high (65 crystals), and static ones under 20 were 4% off (85, mostly measured at room temperature)."}, "notes": ["In our tests on crystals that have gaps under 1.5 eV and no Pb or Bi, the electronic permittivity was up to 40% off.", "The indices and the reflectance, at normal incidence, hold well below the gap and above the vibrations, and the polarisability is by Clausius and Mossotti's relation. A single permittivity is a mean over directions, and the single index and the reflectance follow from the mean electronic permittivity. The principal indices are listed lowest first, and the birefringence is their spread.", "Tensors have x along a and y in the plane of a and b, and a Born tensor is that of the atom at its site's listed position, with a row for each direction of the field.", "The listed frequencies are harmonic, at Γ and transverse, with each degenerate set given once. Stability away from Γ wasn't calculated.", "The static permittivity is for a cell that keeps its shape, so it leaves out any part from a piezoelectric strain.", "The remaining notes are on the crystal's structure and ground state.", "The gap of an oxide of Zn, Cd, In or tetravalent Sn in r²SCAN is often half the real one."], "caution": "Some of these results are doubtful; see the notes after them.", "structure": {"cell": {"a": 3.363, "c": 4.9}, "sites": [["Cd", "1a", 0, 0, 0], ["Zn", "1c", 0.5, 0.5, 0.5], ["O", "2g", 0, 0.5, 0.2851]], "relaxed_in": "r²SCAN", "starting_structure": "a calculated one from the Alexandria database"}, "values": {"static_permittivity": 11.7, "electronic_permittivity": 6.34, "ionic_permittivity": 5.36, "refractive_index": 2.52, "principal_refractive_indices": [2.473, 2.539, 2.539], "birefringence": 0.066, "reflectance_below_the_gap": 0.186, "electronic_polarisability_Å3_per_formula_unit": 8.47, "static_permittivity_tensor": [[12.1, 0, 0], [0, 12.1, 0], [0, 0, 10.9]], "electronic_permittivity_tensor": [[6.45, 0, 0], [0, 6.45, 0], [0, 0, 6.12]], "born_charges_e": [{"site": "Cd", "mean": 2.31, "tensor": [[2.28, 0, 0], [0, 2.28, 0], [0, 0, 2.37]]}, {"site": "Zn", "mean": 2.21, "tensor": [[2.24, 0, 0], [0, 2.24, 0], [0, 0, 2.14]]}, {"site": "O", "mean": -2.26, "tensor": [[-2.31, 0, 0], [0, -2.22, 0], [0, 0, -2.26]]}], "infrared_active_frequencies_cm-1": [97, 228, 352, 375, 437], "permittivity_that_each_adds": [0.19, 0.0, 3.46, 1.59, 0.11], "other_optical_frequencies_cm-1": [510], "highest_polar_longitudinal_frequency_cm-1": 500}, "ground_state": {"method": "r²SCAN", "program": "dft", "energy_above_hull_meV_per_atom": 74, "magnetic_order": "none"}, "notes_on_the_results": {"notes": ["The k-mesh may be coarse for the vibrations. It wasn't refined further, since a small error in their forces would change the static permittivity by under 4%.", "The least direct gap is only 0.37 eV in r²SCAN, whose gaps are usually too narrow, so the electronic permittivity and the figures that follow from it may be too large. In our tests r²SCAN's ε∞ was 7% above measurement in GaAs, but 29% in Cu₂O, whose band edge has d states.", "Of the 5.36 that the ions add to the mean permittivity, 3.46 comes from the vibration at 352 cm⁻¹ (kinetic energy 85% O) and 1.59 from that at 375 cm⁻¹ (84% O). The lowest vibration that adds 0.1 or more is at 97 cm⁻¹ (51% Zn, 39% Cd and 10% O), and adds 0.19. The polar vibrations' mean frequency, weighted by what each adds and taken over inverse squares, is 298 cm⁻¹.", "The lowest optical vibration's kinetic energy is 51% Zn, 39% Cd and 10% O, and the highest one's 100% O.", "The remaining notes are on the crystal's structure and ground state.", "Another structure of this formula, one from Alexandria in space group Pna2_1, lies 33 meV per atom below the crystal."]}, "run_times": {"this_property": ["r²SCAN DFPT Γ-point phonons, permittivity and Born charges with their ground state (4 atoms, 640 k-points, further k-points of its own for the field's response): 33 s on 16 vCPUs (AMD EPYC)."]}}